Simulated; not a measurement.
{"formula": "Co2RhPt9", "space_group": "P4/mmm", "property": "orbital make-up of the electronic states", "method": {"name": "r²SCAN, with Löwdin's projections of the states", "program": "our DFT code", "known_error": "In our tests on 61 crystals, our DFT code and VASP agreed within 0.05 eV on a centre and 1 point on a share nine times in ten, but another choice of orbitals often changes a share by 10 to 60% of itself, and typically moves a centre by 0.1 eV, or by 0.3 for an early metal's d and 0.7 for a metal's p."}, "notes": ["Our DFT code projects the states on free atoms' orbitals, made orthogonal by Löwdin's method, and our own script averages over energy, so counts and shares are approximate.", "A shell's centre is the mean energy of the middle 80% of its filled states, over all its element's atoms, and its marks are the means around their 10% and 90% points. Its count includes its share of the bonds, so a formally empty shell has one too.", "Energies are from the Fermi level, and states are counted down to −12 eV. A shell may have gaps between its marks, so its centre is a mean and needn't be a level. Weight in a distant band can pull a mark far out, and the centre too.", "Densities of states are of both spins, and are converged to about 5%, except beside narrow peaks and in dips. Those at the Fermi level are averaged over about 0.1 eV, so beside a steep edge they take in its tail.", "The rest of the states lies in shells that aren't named, such as most elements' outer s, or in no orbital, as between the atoms. Most metals' empty p shells aren't projected on, so their neighbours' counts and shares take in part of that weight.", "These states are calculated without spin–orbit coupling, which would split Pt 5d.", "The remaining notes are on the crystal's structure and ground state.", "r²SCAN puts the magnetic metals Cr, Fe and Co too low in energy beside many of their compounds, so one that has been made can seem unstable, most of all where that element is among its competing phases.", "The magnetic orders were compared without spin–orbit coupling, which is strong on Rh, and can change which is lowest.", "r²SCAN can give a metal moments that are too large, or that the real one lacks, and can choose the wrong order."], "caution": "The crystal's structure or ground state is in some doubt; see the notes after the results.", "structure": {"cell": {"a": 3.891, "c": 11.612}, "sites": [["Co", "2g", 0, 0, 0.3338], ["Rh", "1a", 0, 0, 0], ["Pt", "1c", 0.5, 0.5, 0], ["Pt", "2e", 0, 0.5, 0.5], ["Pt", "2h", 0.5, 0.5, 0.3358], ["Pt", "4i", 0, 0.5, 0.1703]], "relaxed_in": "r²SCAN", "starting_structure": "a calculated one from the Alexandria database"}, "values": {"filled_shells": {"Co 3d": {"electrons_per_atom": 7.5, "centre_eV": -2.84, "lower_mark_eV": -5.2, "upper_mark_eV": -0.7}, "Rh 4d": {"electrons_per_atom": 8.2, "centre_eV": -2.75, "lower_mark_eV": -5.8, "upper_mark_eV": -0.5}, "Pt 5d": {"electrons_per_atom": 8.9, "centre_eV": -3.62, "lower_mark_eV": -6.2, "upper_mark_eV": -0.9}}, "states_at_the_fermi_level_per_eV_per_atom": 0.91, "mean_states_per_eV_per_atom_in_ranges_from_the_fermi_level": {"−1.5 to 0 eV": 1.16, "−0.3 to 0 eV": 0.96, "0 to 0.3 eV": 1.0, "0 to 1.5 eV": 0.73}, "shares_at_the_fermi_level_percent": {"Pt 5d": 76, "Rh 4d": 11, "Co 3d": 7, "the rest": 6}, "states_at_the_fermi_level_per_eV_per_atom_of_its_element": {"Co 3d": 0.37, "Rh 4d": 1.24, "Pt 5d": 0.92}}, "ground_state": {"method": "r²SCAN", "program": "our DFT code", "energy_above_hull_meV_per_atom": 5, "magnetic_order": "antiferromagnetic", "kind_of_order_is_decided_in_this_method": false}, "notes_on_the_results": {"notes": ["Within 1.5 eV of the Fermi level the density of states, per eV and atom and averaged over about 0.1 eV, is highest (1.34) at −1.45 eV. Within 1.5 eV of the Fermi level it is lowest (0.31) at +1.35 eV.", "The remaining notes are on the crystal's structure and ground state.", "The magnetic order is undecided, since the lowest states are too close to rank with confidence."]}, "run_times": {"this_property": ["Our DFT code, r²SCAN single point with density of states (24 atoms, 324 k-points, 867-point k-mesh for the density of states, spin-polarised): 4.0 min on 16 vCPUs (Intel Xeon)."]}}